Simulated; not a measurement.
{"formula": "TiFePt6", "space_group": "P4/mmm", "property": "relaxed structure and formation energy", "method": {"name": "r²SCAN", "program": "our DFT code", "known_error": "On magnetic metals in our tests, it missed measured formation enthalpies by 0.08 eV per atom and volumes by 2% on average. Its competing phases and elements may have used one too. Put on one zero, their energies agreed within 0.13 meV per atom in nine of ten, but about one magnetic run in fifty ended in another state."}, "notes": ["A learned potential took the relaxation's first steps, and DFT finished it. No distortion of lower symmetry was looked for, except any that an order of spins or orbitals brings, so the crystal may be unstable against one.", "The values with spin–orbit coupling rest on a further run, with no atom moved and the spins started along c. All the others leave it out. In our tests on six compounds, our DFT code and VASP differed by 0.01 eV per atom on average in the coupling's effect on the formation energy.", "The hull is built from a list of measured and predicted phases of these elements, in the same method. Most of those were relaxed by a learned potential and then loosely by DFT, which in a few left the potential's cell as it was.", "In our tests the cohesive energies of 22 transition metals missed by 0.4 eV per atom on average, and a compound carries its elements' errors in proportion.", "The states at the Fermi level are averaged over about 0.1 eV.", "A label such as Pt1 counts that element's sites, in the structure's order.", "The formation energy is relative to ω-Ti (lower in r²SCAN than its usual form), ferromagnetic bcc Fe and fcc Pt.", "Our list of phases has no other structure of this formula, so none was compared.", "r²SCAN puts the magnetic metals Cr, Fe and Co too low in energy beside many of their compounds, so one that has been made can seem unstable, most of all where that element is among its competing phases. In our tests, the formation energies of CoSb, Co₂P, Zr₂Co, HfCo₂, FeGe, FeSi and Cr₃Si lay about 0.1 to 0.2 eV per atom above measured ones, but those of Pt's alloys with Cr or Fe (CrPt₃, FePt, FePt₃ and Fe₃Pt) lay about as far below.", "r²SCAN can give a metal moments that are too large, or that the real one lacks, and can choose the wrong order."], "values": {"formation_energy_eV_per_atom": -0.629, "energy_above_hull_meV_per_atom": 0, "cohesive_energy_eV_per_atom": 6.06, "band_gap_eV": 0.0, "states_at_fermi_level_per_eV_per_atom": 0.48, "unenhanced_sommerfeld_coefficient_mJ_per_K2_per_mol_of_atoms": 1.13, "density_g_per_cm3": 17.81, "volume_Å3_per_atom": 14.85, "magnetic_order": "antiferromagnetic", "kind_of_order_is_decided_in_this_method": true, "net_moment_μB_per_formula_unit": 0.0, "formation_energy_with_spin_orbit_eV_per_atom": -0.609, "band_gap_with_spin_orbit_eV": 0.0, "states_at_fermi_level_with_spin_orbit_per_eV_per_atom": 0.49, "dimensions_of_bonding": 3, "is_polar": false, "nearest_neighbours_Å": {"Pt–Pt": 2.75, "Ti–Pt": 2.75, "Fe–Pt": 2.76}, "neighbours": {"Ti": "12 Pt (8 at 2.75 and 4 at 2.76 Å) [cuboctahedron]", "Fe": "12 Pt (4 at 2.76 and 8 at 2.77 Å) [cuboctahedron]", "Pt1": "8 Pt at 2.75 Å and 4 Ti at 2.76 Å [cuboctahedron]", "Pt2": "4 Fe at 2.76 Å and 8 Pt at 2.77 Å [cuboctahedron]", "Pt3": "2 Ti at 2.75 Å, 8 Pt (2 at 2.75, 4 at 2.76 and 2 at 2.77 Å) and 2 Fe at 2.77 Å [cuboctahedron]"}, "shortest_distances_of_other_pairs_Å": {"Ti–Ti": 3.9, "Fe–Fe": 3.9, "Ti–Fe": 3.91}, "lowest_mixture_of_other_formulas": [{"formula": "Ti2FePt9", "space_group": "P4/mmm", "share_of_atoms": 0.75, "formation_energy_eV_per_atom": -0.731, "structure_is_from": "Alexandria"}, {"formula": "FePt3", "space_group": "Pm-3m", "share_of_atoms": 0.25, "formation_energy_eV_per_atom": -0.297, "structure_is_from": "the Materials Project"}], "energy_above_that_mixture_meV_per_atom": -7}, "structure": {"cell": {"a": 3.9, "c": 7.81}, "sites": [["Ti", "1a", 0, 0, 0], ["Fe", "1b", 0, 0, 0.5], ["Pt", "1c", 0.5, 0.5, 0], ["Pt", "1d", 0.5, 0.5, 0.5], ["Pt", "4i", 0, 0.5, 0.2487]], "relaxed_in": "r²SCAN", "before_relaxation": {"source": "a calculated one from the Alexandria database", "space_group": "P4/mmm", "cell": {"a": 3.936, "c": 7.846}, "sites": [["Ti", "1a", 0, 0, 0], ["Fe", "1b", 0, 0, 0.5], ["Pt", "1c", 0.5, 0.5, 0], ["Pt", "1d", 0.5, 0.5, 0.5], ["Pt", "4i", 0, 0.5, 0.2497]]}}, "notes_on_the_results": {"notes": ["The relaxed crystal is itself among the listed phases, one from Alexandria."]}, "run_times": {"relaxation_and_ground_state": ["The learned potential PET-OMat, first guess at the structure, which DFT may not use (8 atoms): 7 s on 4 vCPUs (AMD EPYC).", "Our DFT code, r²SCAN single point, 10 runs: from 9 s (8 atoms, 64 k-points, spin-polarised) to 33 s (8 atoms, 810 k-points, spin-polarised) on 4 vCPUs (AMD EPYC), summing to 3.6 min.", "Our DFT code, r²SCAN single point, 4 runs (16 atoms, spin-polarised): from 14 s (192 k-points, light settings) to 32 s (400 k-points) on 16 vCPUs (AMD EPYC), summing to 82 s.", "Our DFT code, r²SCAN relaxation, 2 runs (spin-polarised, 4 steps): 11 s (8 atoms, 294 k-points) and 37 s (16 atoms, 168 k-points) on 16 vCPUs (AMD EPYC).", "Our DFT code, r²SCAN single point (8 atoms, 384 k-points, spin-polarised, light settings): 30 s on 4 vCPUs (AMD EPYC).", "Our DFT code, r²SCAN single point with band energies (16 atoms, 400 k-points, bands at 164 k-points, spin-polarised): 48 s on 16 vCPUs (AMD EPYC).", "Our DFT code, r²SCAN single point with density of states (16 atoms, 72 k-points, 576-point k-mesh for the density of states, spin-polarised): 31 s on 16 vCPUs (AMD EPYC).", "Our DFT code, r²SCAN+SOC single point with density of states (16 atoms, 72 k-points, 576-point k-mesh for the density of states): 6.4 min on 16 vCPUs (AMD EPYC).", "Together these used 2.9 vCPU-hours."]}}